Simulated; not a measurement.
{"subject": "Diffusion of one Mo adatom on one layer of pseudomorphic Ru on Mo(110)", "series": ["Adatoms on one layer of pseudomorphic Ru on Mo(110), in which the adatom changes", "Mo adatoms on Mo(110), with a pseudomorphic cap beneath them, in which the cap changes"], "substrate": "The cell has Mo₄₈Ru₁₆ and one adatom, in 10.89 × 10.89 Å at 109°, and is 22.2 Å high. It was cut from the bcc crystal (a = 3.143 Å in r²SCAN+rVV10), with close-packed rows along x, and its lowest 32 atoms are held. The added element's arrangement is a chosen model, begun on the sites that continue the metal's own stacking, and wasn't compared with others, such as mixed, clustered or misfitted ones. The clean slab was relaxed in each semilocal method, also from one random shake, which found nothing lower by over 0.02 eV. No other reconstruction was tried, whatever the real face does.", "method": {"r²SCAN+rVV10": "Plane-wave PAW in the DFT code, with a cutoff of 450 eV (the middle of a smooth one), 3 × 3 k-points centred on Γ, Gaussian smearing of 0.15 eV extrapolated to zero, and a dipole correction. Sites and saddles were run without spin, unless a test of each found a lower magnetic state. Each site and saddle is converged to 0.03 eV/Å on DFT's own forces, and each saddle's DFT curvature along its path is negative or nearly zero, unless a doubt says otherwise. Forces had an SCF tolerance of 1e-6 eV an atom, which is looser than the default. Each energy had the default, and the program's search for lower electronic states.", "PBEsol": "Converged in the same way at its own lattice constant (-0.4%), with a cutoff of 420 eV. Its points began at r²SCAN+rVV10's, and it had no search of its own for other sites or paths.", "RPBE": "Converged in the same way at its own lattice constant (+1.0%), with a cutoff of 420 eV. Its points began at r²SCAN+rVV10's, and it had no search of its own for other sites or paths.", "search": "The learned potential PET-MAD-S v1.6.0 and then PET-OMat-S v1.0.0, corrected to this case's 239 r²SCAN+rVV10 points, proposed the structures. From 13 unlike places it found 13 sites and traced 31 paths between sites, and 6 exchanges with one surface atom, of which DFT followed the lowest if it came within about 0.6 eV of the hops. Every energy here is DFT's, but which sites a saddle joins, and the stability of each point in other directions, rest on that corrected potential.", "left_out": "The energies have no zero-point or thermal part, and no spin–orbit coupling. The cell is neutral, and the surface has no defects but those named."}, "known_errors": ["No measurement on a strained, capped, alloyed or partly covered metal was compared. Against 87 measured barriers on flat faces, mostly of metals, r²SCAN+rVV10's median error is 26% (0.08 eV), more often too high than too low, which misses our mark of 20%. Between cases that share an adatom or a substrate and differ by over 0.1 eV, it has the right order in 169 of 186 pairs, with a mean error of 47% of the mean difference. The measurements have errors too, and those of different laboratories sometimes differ severalfold. On the 67 that all three have, the median errors are 25% in r²SCAN+rVV10, 26% in PBEsol and 19% in RPBE.", "Against 26 measured adsorption energies of metal atoms, nearly all on metals, r²SCAN+rVV10's median error is 26% (0.53 eV; always guessing the measured median gives 15%), and it binds too strongly in 21. That misses our mark of 10%.", "A harder search from other starts, begun on another potential, was made for 24 random cases of this sort. It changed none of 31 barriers by over 0.03 eV, and 2 more had a value in only one of the searches. Rearranged structures are only met by chance, and it met one over 0.1 eV below the usual search's lowest in 1 of those cases. In one its lowest site was 1.6 eV (20%) higher.", "In 15 random cases on flat metals, two more layers with a finer k-mesh and more vacuum changed barriers by a mean of 0.01 eV (2% of their mean size) and at most 0.03 eV, and adsorption energies by a mean of 0.04 eV (1% or less of their mean size) and at most 0.14 eV. In 1 case the larger cell gave no barrier. In one more the two cells' lowest sites were unlike structures, 2.8 eV apart.", "In 11 random cases on flat metals, a wider cell changed barriers by a mean of 0.01 eV (3% of their mean size) and at most 0.07 eV, and adsorption energies by a mean of 0.04 eV (1% of their mean size) and at most 0.11 eV. In one more the two cells' lowest sites were unlike structures, 1.1 eV apart."], "meanings": "An adsorption energy is from the clean slab and the free atom, and is negative where the atom binds. A barrier for hopping is the highest saddle on the lowest route that was found from the adatom's lowest site to a copy of it, less that site's energy. A structure counts as rearranged, and not as a site, if an atom of the slab has left its place, or if the adatom lies over 2 Å below where it would touch the slab from above (by covalent radii). In an exchange the adatom takes a surface atom's place, and that atom becomes the adatom. Its barrier also counts from the lowest site.", "doubts": ["Some of these results are doubtful; see the notes after them."], "energies_eV": {"barrier for exchange with a surface atom": {"r²SCAN+rVV10": 0.612, "PBEsol": 0.665, "RPBE": 0.62}, "adsorption energy": {"r²SCAN+rVV10": -5.11, "PBEsol": -6.247, "RPBE": -4.785}}, "not_found": ["The barrier for hopping in the easiest direction isn't given in r²SCAN+rVV10, PBEsol and RPBE, as a structure that it uses has a whole endless row of the surface slid along, which only so small a cell allows."], "agreement_between_methods": ["The adsorption energy spans 1.462 eV among these 3 methods, or 27% of their mean size.", "They agree on the sign of each energy that more than one of them gives."], "rates_per_second": {"about": "At 25, 100, 250 and 400 °C, for crossing one copy of that saddle from the site that its barrier counts from, by transition-state theory with no tunnelling or recrossing. The prefactors haven't been checked against measurements, and an error of 0.1 eV in a barrier changes a rate 49-fold at 25 °C and 5.6-fold at 400 °C.", "exchange with a surface atom": {"prefactor": "6.2e12, 7.8e12, 1.1e13, 1.4e13 (assumed to be kT/h, so these rates may be tenfold off or more)", "r²SCAN+rVV10": "2.8e2, 4.2e4, 1.4e7, 3.7e8", "PBEsol": "3.6e1, 8.1e3, 4.3e6, 1.5e8", "RPBE": "2.1e2, 3.3e4, 1.2e7, 3.2e8", "fastest_over_slowest": "7.9, 5.2, 3.2, 2.5"}}, "routes_in_r²SCAN+rVV10": {"barrier for exchange with a surface atom": "On the corrected potential the Ru atom that is pushed out ends 2.7 Å from where the adatom was, along [001]."}, "sites_and_saddles_in_r²SCAN+rVV10": {"lowest site": {"nearest_neighbours_A": "1 Ru at 2.35, 1 Ru at 2.37, 1 Ru at 2.44, 1 Ru at 2.58", "height_over_the_clean_slab's_outermost_atom_A": 1.28, "most_displaced_atom_of_the_slab": "Ru, by 1.00 Å, with its neighbours 1 Mo at 2.37, 1 Mo at 2.50, 1 Ru at 2.50, 1 Mo at 2.61, 1 Ru at 2.73, 1 Ru at 2.74 Å", "adatom's_Bader_charge_e": 0.46, "adatom's_Hirshfeld_moment_muB": 0.0, "change_in_the_work_function_eV": -0.25, "atoms_around_the_adatom_A": "Mo 0.00 0.00 0.00; Ru 1.61 -1.26 -1.17; Ru -1.65 -1.26 -1.16; Ru 1.29 1.65 -1.25; Ru -1.49 1.70 -1.24; Mo 0.48 -0.08 -3.20; Ru -0.02 -3.44 -1.28; Mo -2.24 -0.06 -3.27; Mo -0.32 2.47 -3.31; Ru 0.02 3.99 -1.30"}, "saddle of the hop, whose barrier isn't given": {"energy_over_the_lowest_site_eV": 0.65, "nearest_neighbours_A": "2 Ru at 2.37, 1 Ru at 2.39, 1 Ru at 2.68", "height_over_the_clean_slab's_outermost_atom_A": 1.14, "most_displaced_atom_of_the_slab": "Ru, by 1.03 Å, with its neighbours 1 Mo at 2.37, 1 Ru at 2.41, 1 Mo at 2.50, 1 Ru at 2.58, 1 Mo at 2.66, 1 Mo at 2.83 Å", "adatom's_Bader_charge_e": 0.47, "adatom's_Hirshfeld_moment_muB": 0.0, "change_in_the_work_function_eV": -0.12, "adatom's_rough_share_of_the_motion_along_the_path": 0.3, "atoms_around_the_adatom_A": "Mo 0.00 0.00 0.00; Ru 1.96 0.76 -1.09; Ru -1.31 -1.70 -1.01; Ru -1.78 1.14 -1.11; Ru 1.65 -1.81 -1.10; Mo 0.30 -0.51 -3.01; Ru 0.12 3.22 -1.19; Mo -0.47 2.05 -3.17; Mo -2.39 -0.50 -3.11"}, "saddle of the exchange": {"energy_over_the_lowest_site_eV": 0.612, "nearest_neighbours_A": "1 Ru at 2.31, 1 Ru at 2.37, 1 Ru at 2.54, 1 Mo at 2.61, 1 Mo at 2.73", "height_over_the_clean_slab's_outermost_atom_A": 0.26, "most_displaced_atom_of_the_slab": "Ru, by 1.54 Å, with its neighbours 1 Mo at 2.31, 1 Ru at 2.39, 1 Ru at 2.49, 1 Ru at 2.61 Å", "adatom's_Bader_charge_e": 0.48, "adatom's_Hirshfeld_moment_muB": 0.04, "cell's_moment_muB": 0.74, "change_in_the_work_function_eV": 0.17, "adatom's_rough_share_of_the_motion_along_the_path": 0.21, "atoms_around_the_adatom_A": "Mo 0.00 0.00 0.00; Ru 1.74 1.38 0.61; Ru -2.37 0.13 -0.02; Ru -0.72 -2.43 -0.21; Mo 0.05 1.43 -2.19; Mo 0.79 -1.21 -2.31; Ru 2.05 -1.94 -0.25; Mo -1.91 -1.20 -2.19; Ru -1.81 2.68 -0.32; Ru 0.67 3.48 -0.19; Ru 3.68 0.23 -0.16; Mo 2.73 1.42 -2.20; Mo -2.74 1.37 -2.26; Ru -3.45 -2.34 -0.22"}, "end of the exchange": {"nearest_neighbours_A": "1 Ru at 2.32, 1 Ru at 2.49, 1 Mo at 2.53, 1 Ru at 2.71, 1 Mo at 2.73", "height_over_the_clean_slab's_outermost_atom_A": 0.22, "most_displaced_atom_of_the_slab": "Ru, by 2.10 Å, with its neighbours 1 Mo at 2.32, 1 Ru at 2.44, 1 Ru at 2.53, 1 Ru at 2.62 Å", "place": "in the place of the atom that it pushed out", "adatom's_Bader_charge_e": 0.54, "adatom's_Hirshfeld_moment_muB": -0.05, "cell's_moment_muB": 0.54, "change_in_the_work_function_eV": -0.05, "atoms_around_the_adatom_A": "Mo 0.00 0.00 0.00; Ru 1.55 1.27 1.17; Ru -2.48 -0.08 -0.08; Mo -0.56 1.17 -2.18; Ru 1.60 -2.18 -0.22; Mo 0.25 -1.46 -2.29; Ru -1.15 -2.55 -0.25; Ru 0.16 3.05 -0.15; Ru 3.21 0.03 -0.12; Mo 2.14 1.18 -2.15; Ru -2.43 2.58 -0.28; Mo -2.44 -1.45 -2.21; Mo 2.99 -1.42 -2.25; Mo -3.30 1.12 -2.19; Ru 2.93 2.90 -0.19"}, "other site 1": {"energy_over_the_lowest_site_eV": 0.0, "nearest_neighbours_A": "1 Ru at 2.35, 1 Ru at 2.37, 1 Ru at 2.43, 1 Ru at 2.58", "height_over_the_clean_slab's_outermost_atom_A": 1.29, "most_displaced_atom_of_the_slab": "Ru, by 0.74 Å", "adatom's_Bader_charge_e": 0.46, "adatom's_Hirshfeld_moment_muB": 0.0, "change_in_the_work_function_eV": -0.26, "atoms_around_the_adatom_A": "Mo 0.00 0.00 0.00; Ru 1.60 -1.27 -1.18; Ru -1.64 -1.26 -1.16; Ru 1.29 1.64 -1.26; Ru -1.50 1.69 -1.25; Mo 0.48 -0.09 -3.21; Ru -0.02 -3.46 -1.29; Mo -2.24 -0.07 -3.28; Mo -0.32 2.46 -3.32; Ru 0.01 3.98 -1.31"}, "other site 2": {"energy_over_the_lowest_site_eV": 0.002, "place": "1.2 Å from a short bridge", "nearest_neighbours_A": "1 Ru at 2.36, 1 Ru at 2.37, 1 Ru at 2.43, 1 Ru at 2.58", "height_over_the_clean_slab's_outermost_atom_A": 1.31, "most_displaced_atom_of_the_slab": "Ru, by 0.63 Å", "adatom's_Bader_charge_e": 0.46, "adatom's_Hirshfeld_moment_muB": 0.0, "change_in_the_work_function_eV": -0.27, "atoms_around_the_adatom_A": "Mo 0.00 0.00 0.00; Ru 1.58 -1.28 -1.19; Ru -1.62 -1.27 -1.18; Ru 1.29 1.62 -1.27; Ru -1.50 1.67 -1.27; Mo 0.47 -0.10 -3.23; Ru -0.02 -3.49 -1.31; Mo -2.24 -0.08 -3.29; Mo -0.32 2.45 -3.34; Ru 0.01 3.96 -1.32"}, "other site 3": {"energy_over_the_lowest_site_eV": 0.004, "nearest_neighbours_A": "1 Ru at 2.36, 1 Ru at 2.38, 1 Ru at 2.43, 1 Ru at 2.57", "height_over_the_clean_slab's_outermost_atom_A": 1.32, "most_displaced_atom_of_the_slab": "Ru, by 0.90 Å", "adatom's_Bader_charge_e": 0.46, "adatom's_Hirshfeld_moment_muB": 0.0, "change_in_the_work_function_eV": -0.28, "atoms_around_the_adatom_A": "Mo 0.00 0.00 0.00; Ru 1.57 -1.29 -1.20; Ru -1.61 -1.28 -1.19; Ru 1.29 1.61 -1.28; Ru -1.50 1.65 -1.28; Mo 0.48 -0.11 -3.24; Ru -0.03 -3.51 -1.32; Mo -2.24 -0.09 -3.30; Mo -0.32 2.44 -3.35; Ru 0.01 3.95 -1.33"}}, "clean_surface": {"work_function_eV": {"r²SCAN+rVV10": 4.5, "PBEsol": 4.57, "RPBE": 4.26}, "top_layer's_d_band_centre_from_the_Fermi_level_eV": {"r²SCAN+rVV10": {"Ru": -1.28}}}, "free_atom": {"moment_muB": {"r²SCAN+rVV10": 6.0, "PBEsol": 6.0, "RPBE": 6.0}}, "notes_on_the_results": {"doubts": ["At the lowest site one of the slab's atoms has moved by 1.0 Å, so the adatom is partly embedded or the surface has buckled under it.", "At the other site 3 an atom far from the adatom has moved by 0.4 Å, so its energy probably depends on the cell's size."]}, "run_times": ["r²SCAN+rVV10 relaxation of a bulk metal in the DFT code (1 atoms): 9 s on 8 vCPUs (AMD EPYC).", "r²SCAN+rVV10 relaxation of a clean slab (64 atoms): 2,181 s on 16 vCPUs (AMD EPYC).", "search for sites and paths on the learned potential PET-MAD-S v1.6.0 (65 atoms): 4,337 s on 8 vCPUs (AMD EPYC).", "r²SCAN+rVV10 single points that steer the search in the DFT code, 28 runs (65 atoms): 54 to 327 s each on 16 vCPUs (AMD EPYC).", "search for sites and paths on the learned potential PET-OMat-S v1.0.0, corrected to the DFT points so far, 5 runs (65 atoms): 1,019 to 3,497 s each on 8 vCPUs (AMD EPYC).", "r²SCAN+rVV10 points that settle a minimum, and its search for lower states, in the DFT code, 11 runs (65 atoms): 568 to 1,073 s each on 16 vCPUs (AMD EPYC).", "r²SCAN+rVV10 points that settle a saddle, and its search for lower states, in the DFT code, 13 runs (65 atoms): 389 to 2,209 s each on 16 vCPUs (AMD EPYC).", "search for sites and paths on the learned potential PET-OMat-S v1.0.0, corrected to the DFT points so far, 11 runs (65 atoms): 480 to 1,926 s each on 16 vCPUs (AMD EPYC, Intel Xeon).", "r²SCAN+rVV10 single point of a clean slab, with the search for lower states, in the DFT code (64 atoms): 449 s on 16 vCPUs (AMD EPYC).", "r²SCAN+rVV10 states of a free atom in the DFT code (1 atoms): 25 s on 8 vCPUs (AMD EPYC).", "PBEsol relaxation of a bulk metal in the DFT code (1 atoms): 7 s on 8 vCPUs (AMD EPYC).", "PBEsol relaxation of a clean slab, 2 runs (64 atoms): 27 to 197 s each on 16 vCPUs (AMD EPYC).", "PBEsol single point of a clean slab, with the search for lower states, in the DFT code (64 atoms): 321 s on 16 vCPUs (AMD EPYC).", "PBEsol states of a free atom in the DFT code (1 atoms): 10 s on 8 vCPUs (AMD EPYC).", "PBEsol points that settle a saddle, and its search for lower states, in the DFT code, 7 runs (65 atoms): 389 to 513 s each on 16 vCPUs (AMD EPYC).", "PBEsol points that settle a minimum, and its search for lower states, in the DFT code, 3 runs (65 atoms): 331 to 407 s each on 16 vCPUs (AMD EPYC).", "RPBE relaxation of a bulk metal in the DFT code (1 atoms): 7 s on 8 vCPUs (AMD EPYC).", "RPBE relaxation of a clean slab, 2 runs (64 atoms): 29 to 216 s each on 16 vCPUs (AMD EPYC).", "RPBE single point of a clean slab, with the search for lower states, in the DFT code (64 atoms): 323 s on 16 vCPUs (AMD EPYC).", "RPBE states of a free atom in the DFT code (1 atoms): 9 s on 8 vCPUs (AMD EPYC).", "RPBE points that settle a saddle, and its search for lower states, in the DFT code, 7 runs (65 atoms): 359 to 639 s each on 16 vCPUs (AMD EPYC).", "RPBE points that settle a minimum, and its search for lower states, in the DFT code, 3 runs (65 atoms): 345 to 570 s each on 16 vCPUs (AMD EPYC).", "r²SCAN+rVV10 points that settle a saddle, and its search for lower states, in the DFT code, 4 runs (65 atoms): 47 to 100 s each on one H100.", "r²SCAN+rVV10 single points that steer the search in the DFT code, 2 runs (65 atoms): 16 to 26 s each on one H100.", "r²SCAN+rVV10 points that settle a minimum, and its search for lower states, in the DFT code (65 atoms): 94 s on one H100."]}